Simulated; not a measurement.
{"formula": "La3WN5", "space_group": "I4/mcm", "property": "electric field gradients and quadrupole couplings", "method": {"name": "r²SCAN", "program": "dft", "known_error": "In our tests on 74 crystals, 83 quadrupole couplings of various elements lay typically 10% from the measured ones, and within 25% four times in five, though small ones can be far off."}, "notes": ["The gradients are for atoms at rest. Vzz is the tensor's principal value of largest size. A coupling is the size of eQVzz/h, for the isotope's tabulated quadrupole moment Q (Stone, IAEA, INDC(NDS)-0833, 2021). A site's number counts its element's sites in the structure's order.", "Spin–orbit coupling is left out, which can move the gradients at and beside W. In our tests it moved some heavy elements' by next to nothing, and Bi's in Bi₂Se₃ by over half.", "We haven't compared a gradient at W with measurement, so the known error doesn't cover it."], "caution": "The crystal's structure or ground state is in some doubt; see the notes after the results.", "structure": {"cell": {"a": 6.953, "c": 11.781}, "sites": [["La", "4a", 0, 0, 0.25], ["La", "8h", 0.1793, 0.6793, 0], ["W", "4b", 0, 0.5, 0.25], ["N", "4c", 0, 0, 0], ["N", "16l", 0.1493, 0.6493, 0.3462]], "relaxed_in": "r²SCAN", "starting_structure": "a calculated one from the Open Quantum Materials Database"}, "values": {"sites": {"La1": {"Vzz_1e21_V_per_m2": -2.92, "asymmetry": 0.0, "isotope": "139La", "quadrupole_coupling_size_MHz": 14.5, "highest_NQR_line_MHz": 3.12}, "La2": {"Vzz_1e21_V_per_m2": -18.2, "asymmetry": 0.61, "isotope": "139La", "quadrupole_coupling_size_MHz": 90.6, "highest_NQR_line_MHz": 18.6}, "W": {"Vzz_1e21_V_per_m2": -5.43, "asymmetry": 0.0}, "N1": {"Vzz_1e21_V_per_m2": 2.91, "asymmetry": 0.0, "Vzz_axis": "along c", "isotope": "14N", "quadrupole_coupling_size_MHz": 1.44, "highest_NQR_line_MHz": 1.08}, "N2": {"Vzz_1e21_V_per_m2": -2.49, "asymmetry": 0.46, "Vzz_axis": "towards a neighbouring W", "isotope": "14N", "quadrupole_coupling_size_MHz": 1.23, "highest_NQR_line_MHz": 1.06}}}, "ground_state": {"method": "r²SCAN", "program": "dft", "energy_above_hull_meV_per_atom": 26, "magnetic_order": "none"}, "notes_on_the_results": {"notes": ["By Löwdin's projections, N1's p orbital along the axis of Vzz holds 1.33 electrons, and the two across it 1.40 each on average; N2's p orbital along the axis of Vzz holds 1.38 electrons, and the two across it 1.37 each on average. These counts move charge from anions to cations, so they compare only between sites with like neighbours, and to about 0.03 electron. In our tests an imbalance of under 0.2 electron followed the gradient poorly.", "The remaining notes are on the crystal's structure and ground state.", "The crystal lies 26 meV per atom above another structure of this formula, one from our own calculations in space group P6_3mc.", "At its size, the gap in r²SCAN is typically 20 to 40% too narrow, by our tests, and can be under half the real one."]}, "run_times": {"this_property": ["r²SCAN single point with electric field gradients (18 atoms, 128 k-points): 13 s on 4 vCPUs (AMD EPYC).", "r²SCAN single point (18 atoms, 128 k-points): 20 s on 4 vCPUs (AMD EPYC).", "Together these used 2.2 vCPU-minutes."]}}